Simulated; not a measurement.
{"formula": "C9H8INO2S", "space_group": "P-1", "property": "refractive index and optical absorption", "method": {"name": "r²SCAN+rVV10 by independent particles, moved to HSE06's gap, without excitons, local fields, phonons or spin–orbit coupling", "program": "dft", "known_error": "In our tests on three crystals of molecules or rare-gas atoms the refractive index was 6 to 9% too high, partly because their relaxed cells are denser than the measured ones."}, "notes": ["Local fields, which are strong in a molecule or a molecular ion, would lower the index most along its bonds, and can halve the birefringence, though they hardly changed a carbonate's. If p, d or f levels of I form a band edge, spin–orbit coupling mixes them, which can brighten a weak or forbidden transition, though not one that parity forbids, and can shrink the spread between polarisations.", "The onsets rest on HSE06's gap, which is too narrow in such crystals, and leave out excitons, which lower a real edge and so take back much of that error, or reverse it. In our two tests, that gap lay 0.3 and 0.4 eV above the measured edge of absorption.", "Coordinates of k are in the reciprocal axes of the conventional cell.", "The remaining notes are on the crystal's structure and ground state.", "In a crystal of molecules, the gap in r²SCAN+rVV10 was typically 35 to 45% narrower than by G₀W₀ in our tests."], "caution": "Some of these results are doubtful; see the notes after them.", "values": {"refractive_index_at_long_wavelengths": 1.84, "electronic_permittivity": 3.4, "refractive_index_at_589_nm": 1.91, "refractive_index_at_589_nm_by_polarisation": {"at 36° from a": 1.6, "at 26° from b": 1.97, "at 37° from c": 2.13}, "birefringence_at_long_wavelengths": 0.454, "birefringence_at_589_nm": 0.536, "abbe_number": 16, "onset_of_direct_absorption_at_1_per_μm_eV": 3.76, "onset_above_band_gap_eV": 0.18, "onset_of_direct_absorption_at_10_per_μm_eV": 3.77, "direct_absorption_at_589_nm_per_μm": 0, "efficiency_of_an_ideal_solar_cell_0.5_μm_thick_by_direct_absorption_percent": 0.4}, "structure": {"cell": {"a": 4.176, "b": 9.198, "c": 13.615, "alpha": 87.54, "beta": 82.3, "gamma": 86.71}, "sites": [["C", "2i", 0.0891, 0.1809, 0.068], ["C", "2i", 0.0492, 0.6923, 0.9889], ["C", "2i", 0.149, 0.281, 0.5676], ["C", "2i", 0.3018, 0.2442, 0.6523], ["C", "2i", 0.301, 0.65, 0.134], ["C", "2i", 0.3464, 0.1012, 0.6876], ["C", "2i", 0.4034, 0.5089, 0.6875], ["C", "2i", 0.4195, 0.3492, 0.711], ["C", "2i", 0.4512, 0.7186, 0.2097], ["H", "2i", 0.1352, 0.3815, 0.9794], ["H", "2i", 0.0984, 0.892, 0.9008], ["H", "2i", 0.1992, 0.2226, 0.1288], ["H", "2i", 0.2747, 0.1182, 0.0209], ["H", "2i", 0.2549, 0.5661, 0.7477], ["H", "2i", 0.2373, 0.6288, 0.9431], ["H", "2i", 0.3008, 0.5331, 0.6188], ["H", "2i", 0.3565, 0.4476, 0.3197], ["O", "2i", 0.1948, 0.7498, 0.0694], ["O", "2i", 0.2759, 0.5194, 0.1298], ["N", "2i", 0.0179, 0.3104, 0.4991], ["S", "2i", 0.4738, 0.9057, 0.2077], ["I", "2i", 0.2208, 0.9154, 0.6259]], "relaxed_in": "r²SCAN+rVV10", "starting_structure": "a measured one from the Crystallography Open Database"}, "ground_state": {"method": "r²SCAN+rVV10", "program": "dft", "energy_above_hull_meV_per_atom": 296, "magnetic_order": "none"}, "notes_on_the_results": {"notes": ["Every transition is moved up by 0.70 eV, which makes the least direct gap 3.76 eV, as in HSE06. The band gap in HSE06 is 3.58 eV, and without phonons nothing is absorbed between the two.", "The transition across r²SCAN+rVV10's least direct gap, at a point near k = (−0.1, 0.19, 0.14), is weak: its Kane energy 2|p|²/m is 0.60 eV, as a mean over polarisations. The first transition at that point whose mean Kane energy is 1 eV or more lies 0.78 eV higher. But absorption is strong just above that gap, so the transition across the least direct gap doesn't describe the edge.", "Some polarisation reaches 1 per μm at 3.76 eV, and at 4.55 eV all of them do, a spread of 0.79 eV. The first polarisation lies at 51° from a and the last at 37° from a, 70° apart.", "Up to 11 eV, the mean ε₂, smoothed by 0.1 eV, has 6 peaks, of which the lowest in energy and the most prominent are 3.3 at 4.0 eV, 3.1 at 4.8 eV, 2.5 at 5.8 eV and 4.0 at 7.7 eV.", "Spin–orbit coupling, which is left out, narrows the least direct gap by 0.08 eV, and may move the onsets by as much.", "The remaining notes are on the crystal's structure and ground state.", "Its volume ends 7% smaller than in the measured structure from which it began. The calculation leaves out thermal and zero-point expansion."]}, "run_times": {"this_property": ["HSE06 single point with band energies (44 atoms, 24 k-points, bands at 5 k-points): 91 s on 32 vCPUs (Intel Xeon).", "r²SCAN+rVV10 single point with independent-particle optics (44 atoms, 42 k-points, 202 bands, k·p interpolation between the k-points): 54 s on 16 vCPUs (Intel Xeon).", "r²SCAN+rVV10 single point with independent-particle optics (44 atoms, 42 k-points, 1 k-point for the optics, 65 empty bands): 38 s on 16 vCPUs (Intel Xeon).", "Together these used 73 vCPU-minutes."]}}